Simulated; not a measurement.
{"formula": "Nb2MoSb", "space_group": "Ama2", "property": "relaxed structure and formation energy", "method": {"name": "r²SCAN", "program": "dft", "known_error": "On compounds other than oxides and halides in our tests, it missed measured formation enthalpies by 0.06 eV per atom and volumes by 1.6% on average. Its competing phases and elements may have used any of our builds. Put on one zero, their energies agreed within 0.13 meV per atom in nine of ten, but about one magnetic run in fifty ended in another state."}, "notes": ["A learned potential took the relaxation's first steps, and DFT finished it. No distortion of lower symmetry was looked for, except any that an order of spins or orbitals brings, so the crystal may be unstable against one.", "The values with spin–orbit coupling rest on a further run, with no atom moved. All the others leave it out.", "The hull is built from a list of measured and predicted phases of these elements, in the same method. Most of those were relaxed by a learned potential and then loosely by DFT, which in a few left the potential's cell as it was.", "In our tests the cohesive energies of 22 transition metals missed by 0.4 eV per atom on average, and a compound carries its elements' errors in proportion.", "The states at the Fermi level are averaged over about 0.1 eV.", "A label such as Nb1 counts that element's sites, in the structure's order.", "The formation energy is relative to bcc Nb, bcc Mo and rhombohedral Sb.", "Our list of phases has no other structure of this formula, so none was compared."], "structure": {"cell": {"a": 5.213, "b": 7.368, "c": 7.358}, "sites": [["Nb", "4a", 0, 0, 0], ["Nb", "4b", 0.25, 0.1238, 0.3758], ["Mo", "4b", 0.25, 0.3748, 0.1248], ["Sb", "4b", 0.25, 0.2483, 0.7497]], "relaxed_in": "r²SCAN", "before_relaxation": {"source": "a guess, made by putting other elements into another crystal's structure, and relaxing or resizing it with learned potentials", "space_group": "Ama2", "cell": {"a": 5.238, "b": 7.364, "c": 7.352}, "sites": [["Nb", "4a", 0, 0, 0], ["Nb", "4b", 0.25, 0.1247, 0.3767], ["Mo", "4b", 0.25, 0.3738, 0.1272], ["Sb", "4b", 0.25, 0.2489, 0.7508]]}}, "values": {"formation_energy_eV_per_atom": -0.262, "energy_above_hull_meV_per_atom": 14, "cohesive_energy_eV_per_atom": 5.52, "band_gap_eV": 0.0, "states_at_fermi_level_per_eV_per_atom": 0.49, "unenhanced_sommerfeld_coefficient_mJ_per_K2_per_mol_of_atoms": 1.15, "density_g_per_cm3": 9.48, "volume_Å3_per_atom": 17.66, "magnetic_order": "none", "formation_energy_with_spin_orbit_eV_per_atom": -0.26, "band_gap_with_spin_orbit_eV": 0.0, "states_at_fermi_level_with_spin_orbit_per_eV_per_atom": 0.49, "dimensions_of_bonding": 3, "is_polar": true, "nearest_neighbours_Å": {"Nb–Mo": 2.59, "Nb–Nb": 2.61, "Nb–Sb": 2.9}, "neighbours": {"Nb1": "6 Nb (2 at 2.61, 2 at 3.19 and 2 at 3.20 Å), 4 Sb (2 at 2.90 and 2 at 2.92 Å) and 4 Mo at 3.19 Å", "Nb2": "4 Mo (1 at 2.59, 1 at 2.61 and 2 at 3.19 Å), 4 Sb (1 at 2.90 and 3 at 2.92 Å) and 6 Nb (2 at 3.18, 2 at 3.19 and 2 at 3.20 Å)", "Mo": "8 Nb (1 at 2.59, 1 at 2.61 and 6 at 3.19 Å), 4 Sb (1 at 2.90 and 3 at 2.91 Å) and 2 Mo at 3.19 Å", "Sb": "8 Nb (3 at 2.90 and 5 at 2.92 Å) and 4 Mo (1 at 2.90 and 3 at 2.91 Å) [icosahedron]"}, "lowest_mixture_of_other_formulas": [{"formula": "Nb5MoSb2", "space_group": "P-4m2", "share_of_atoms": 0.562, "formation_energy_eV_per_atom": -0.322, "structure_is_by_analogy": true}, {"formula": "Nb5Sb4", "space_group": "I4/m", "share_of_atoms": 0.247, "formation_energy_eV_per_atom": -0.367, "structure_is_from": "the Materials Project"}, {"formula": "NbMo15", "space_group": "Pm-3m", "share_of_atoms": 0.192, "formation_energy_eV_per_atom": -0.026, "structure_is_by_analogy": true}], "energy_above_that_mixture_meV_per_atom": 14}, "notes_on_the_results": {"notes": ["The relaxed crystal is itself among the listed phases, one built by analogy with a form of TaNb₂Sb.", "No lower state came from starting with parallel or opposed spins."]}, "run_times": {"relaxation_and_ground_state": ["The learned potential PET-MAD, first guess at the structure, which DFT may not use (8 atoms): 12 s on 4 vCPUs (AMD EPYC).", "r²SCAN single point, 8 runs (8 atoms): from 9 s (240 k-points, light settings) to 28 s (240 k-points, spin-polarised, light settings) on 4 vCPUs (AMD EPYC), summing to 2.4 min.", "r²SCAN single point, 4 runs (16 atoms, spin-polarised, light settings): from 16 s (120 k-points) to 25 s (128 k-points) on 16 vCPUs (AMD EPYC), summing to 81 s.", "r²SCAN relaxation (8 atoms, 250 k-points, 6 steps): 10 s on 16 vCPUs (AMD EPYC).", "r²SCAN single point with band energies (8 atoms, 320 k-points, bands at 272 k-points): 11 s on 16 vCPUs (AMD EPYC).", "r²SCAN single point with density of states (8 atoms, 128 k-points, 1,024-point k-mesh for the density of states): 17 s on 4 vCPUs (AMD EPYC).", "r²SCAN+SOC single point with density of states (8 atoms, 128 k-points, 1,024-point k-mesh for the density of states): 24 s on 16 vCPUs (AMD EPYC).", "Together these used 45 vCPU-minutes."]}}